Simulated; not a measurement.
{"formula": "Ba3B2Se6", "space_group": "C2/m", "property": "relaxed structure and formation energy", "method": {"name": "r²SCAN+rVV10", "program": "dft", "known_error": "On compounds with a large volume per atom in our tests, it missed measured formation enthalpies by 0.06 eV per atom and volumes by 1.7% on average. Its competing phases and elements may have used any of our builds. Put on one zero, their energies agreed within 0.13 meV per atom in nine of ten, but about one magnetic run in fifty ended in another state."}, "notes": ["A learned potential took the relaxation's first steps, and DFT finished it. No distortion of lower symmetry was looked for, except any that an order of spins or orbitals brings, so the crystal may be unstable against one.", "The hull is built from a list of measured and predicted phases of these elements, in the same method. Most of those were relaxed by a learned potential and then loosely by DFT, which in a few left the potential's cell as it was.", "A label such as Ba1 counts that element's sites, in the structure's order.", "The formation energy is relative to bcc Ba, α-rhombohedral B and trigonal Se.", "Our list of phases has no other structure of this formula, so none was compared.", "The gap in r²SCAN+rVV10 is typically 20 to 30% too narrow, by our tests."], "structure": {"cell": {"a": 7.555, "b": 6.951, "c": 12.631, "beta": 101.15}, "sites": [["Ba", "2a", 0, 0, 0], ["Ba", "4i", 0.165, 0, 0.3529], ["B", "4i", 0.2558, 0, 0.7625], ["Se", "4i", 0.3099, 0, 0.6143], ["Se", "8j", 0.1976, 0.2396, 0.8264]], "relaxed_in": "r²SCAN+rVV10", "before_relaxation": {"source": "a calculated one from the Alexandria database", "space_group": "C2/m", "cell": {"a": 7.841, "b": 6.995, "c": 12.787, "beta": 100.73}, "sites": [["Ba", "2a", 0, 0, 0], ["Ba", "4i", 0.158, 0, 0.3516], ["B", "4i", 0.2475, 0, 0.761], ["Se", "4i", 0.2972, 0, 0.6135], ["Se", "8j", 0.1946, 0.2409, 0.8255]]}}, "values": {"formation_energy_eV_per_atom": -1.384, "energy_above_hull_meV_per_atom": 68, "cohesive_energy_eV_per_atom": 4.61, "band_gap_eV": 2.1, "gap_is_direct": false, "least_direct_gap_eV": 2.22, "density_g_per_cm3": 4.63, "volume_Å3_per_atom": 29.58, "magnetic_order": "none", "dimensions_of_bonding": 3, "is_polar": false, "nearest_neighbours_Å": {"B–Se": 1.94, "Ba–Se": 3.22}, "neighbours": {"Ba1": "8 Se (4 at 3.33 and 4 at 3.37 Å) [BaSe₈ cube]", "Ba2": "9 Se at 3.22 to 3.91 Å", "B": "3 Se (2 at 1.94 and 1 at 1.99 Å)", "Se1": "1 B at 1.99 Å and 5 Ba at 3.27 to 3.91 Å", "Se2": "1 B at 1.94 Å and 4 Ba at 3.22 to 3.61 Å"}, "shortest_distances_of_other_pairs_Å": {"Ba–B": 3.23}, "lowest_mixture_of_other_formulas": [{"formula": "Ba7B4Se13", "space_group": "C2/c", "share_of_atoms": 0.873, "formation_energy_eV_per_atom": -1.538, "structure_is_from": "the Materials Project"}, {"formula": "BaB2Se4", "space_group": "Cc", "share_of_atoms": 0.127, "formation_energy_eV_per_atom": -0.868, "structure_is_by_analogy": true}], "energy_above_that_mixture_meV_per_atom": 68}, "notes_on_the_results": {"notes": ["Through its 8 Se, Ba1 shares faces with 2 Ba, edges with 4 Ba and 2 B, and corners with 8 Ba and 4 B. Through its 9 Se, Ba2 shares faces with 5 Ba and 1 B, edges with 4 Ba and 2 B, and corners with 8 Ba and 2 B. Through its 3 Se, B shares a face with 1 Ba, edges with 3 Ba, and corners with 4 Ba.", "No moments survive from a start with parallel spins.", "The band gap is indirect, from the zone-boundary point k = (1, 0, −0.5) to a point near k = (0, 0.13, 0). The least direct gap lies at the zone-boundary point k = (1, 0, 0). Here k is in the reciprocal axes of the conventional cell."]}, "run_times": {"relaxation_and_ground_state": ["The learned potential PET-MAD, first guess at the structure, which DFT may not use (11 atoms): 11 s on 4 vCPUs (Intel Xeon).", "r²SCAN+rVV10 single point (11 atoms, 30 k-points, spin-polarised): 19 s on 4 vCPUs (AMD EPYC).", "r²SCAN+rVV10 single point (11 atoms, 120 k-points): 7 s on 16 vCPUs (AMD EPYC).", "r²SCAN+rVV10 relaxation (11 atoms, 30 k-points, 7 steps): 9 s on 16 vCPUs (AMD EPYC).", "r²SCAN+rVV10 single point with band energies, 2 runs (11 atoms, 30 k-points): 8 s (bands at 50 k-points) and 11 s (bands at 74 k-points) on 16 vCPUs (AMD EPYC).", "Together these used 11 vCPU-minutes."]}}